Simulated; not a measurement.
{"formula": "BaSr2BiO6", "space_group": "P2_1/c", "property": "band gap", "method": {"name": "HSE06, without phonons or spin–orbit coupling", "program": "dft", "known_error": "We have no test on such magnets, and in our tests on 44 magnetic insulators of 3d metals HSE06 missed the measured gap by 0.7 eV on average."}, "notes": ["HSE06 with spin–orbit coupling isn't set up here for magnets.", "Spin–orbit coupling, which is left out, may change this gap.", "The remaining notes are on the crystal's structure and ground state.", "r²SCAN can give a metal moments that are too large, or that the real one lacks, and can choose the wrong order."], "caution": "The crystal's structure or ground state is in some doubt; see the notes after the results.", "structure": {"cell": {"a": 6.066, "b": 6.472, "c": 10.509, "beta": 124.1}, "sites": [["Ba", "2a", 0, 0, 0], ["Sr", "4e", 0.2163, 0.0477, 0.7302], ["Bi", "2d", 0.5, 0, 0.5], ["O", "4e", 0.174, 0.1662, 0.4613], ["O", "4e", 0.2402, 0.738, 0.4033], ["O", "4e", 0.4138, 0.0927, 0.2842]], "relaxed_in": "r²SCAN", "starting_structure": "a calculated one from the Alexandria database"}, "values": {"band_gap_eV": 0.12, "gap_type": "direct", "valence_top_at": "Γ", "conduction_bottom_at": "Γ", "least_direct_gap_eV": 0.12, "band_gap_with_spin_orbit_eV": null, "sizes_of_the_largest_moments_within_atomic_spheres_μB": {"O": 0.3}}, "ground_state": {"method": "r²SCAN", "program": "dft", "energy_above_hull_meV_per_atom": 123, "band_gap_eV": 0.0, "band_gap_with_spin_orbit_eV": 0.0, "magnetic_order": "ferromagnetic", "kind_of_order_is_decided_in_this_method": false}, "notes_on_the_results": {"notes": ["Both edges belong to the minority spin.", "The remaining notes are on the crystal's structure and ground state.", "The magnetic order is undecided, since the lowest states are too close to rank with confidence.", "The crystal's carriers and moments are those of holes in its anions' p bands. A functional without exact exchange spreads such holes too far, and so can a hybrid on the same symmetric structure. A real crystal would probably trap them, on single anions or in bonds between two, and not be a magnetic metal."]}, "run_times": {"this_property": ["HSE06 single point with band energies, 2 runs (20 atoms, 54 k-points, spin-polarised): 76 s (bands at 5 k-points) and 1.7 min (bands at 9 k-points) on 16 vCPUs."]}}